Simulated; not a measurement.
{"formula": "TiCoPtZn", "space_group": "F-43m", "property": "surface energy and work function", "of": {"face": "(1 1 1)", "terminations": ["Zn, with Pt at 0.87 Å beneath it as cut", "Co, with Ti at 0.87 Å beneath it as cut"]}, "method": {"name": "r²SCAN on a slab", "program": "dft", "known_error": "In our r²SCAN tests on four faces of Fe and Ni, work functions were 0.25 to 1.0 eV too low, and Fe's mean surface energy matched measurement; other magnets' are untested."}, "notes": ["The slab was started in the crystal's magnetic order, and no other was tried at the face.", "The surface stress is rough: in our test on one face of a metal, it went from 0.8 to 1.9 N/m with the mesh and the thickness.", "The moments are sizes, for each element's outermost atoms, however deep those lie. Each is within a sphere whose radius is about 0.4 of its atom's shortest bond, so a change in that bond at the face changes the value by that alone.", "The cut breaks 19.0 Co–Pt (3.02 Å), 19.0 Co–Zn (2.61 Å), 19.0 Ti–Zn (3.02 Å), 6.3 Pt–Zn (2.61 Å), 6.3 Ti–Co (2.61 Å) and 6.3 Ti–Pt (2.61 Å) bonds per nm², for the two new faces together.", "The slab's two sides differ, so its energy and stress are their means, and any pair of numbers is in the order of the terminations.", "The slab is bare and stoichiometric. A learned potential (PET-OMat) chose its cut and starting positions, from which r²SCAN relaxed it, with its middle held. A reconstruction may have been missed, and no other thickness was tried.", "The values leave out spin–orbit coupling.", "The remaining notes are on the crystal's structure and ground state.", "r²SCAN can give a metal moments that are too large, or that the real one lacks, and can choose the wrong order."], "caution": "The crystal's structure or ground state is in some doubt; see the notes after the results.", "values": {"mean_surface_energy_J_per_m2": 2.32, "work_function_eV": [4.68, 4.06], "mean_tensile_surface_stress_averaged_over_directions_N_per_m": 0.1, "outer_atoms_move_out_from_slab_middle_A": [{"Zn": -0.09}, {"Co": -0.21}], "moment_within_spheres_of_topmost_atoms_μB": [{"Co": 1.47}, {"Co": 1.83}], "their_moment_within_spheres_in_the_crystal_μB": [{"Co": 1.59}, {"Co": 1.59}]}, "structure": {"cell": {"a": 6.035}, "sites": [["Ti", "4a", 0, 0, 0], ["Co", "4c", 0.25, 0.25, 0.25], ["Pt", "4d", 0.75, 0.75, 0.75], ["Zn", "4b", 0.5, 0.5, 0.5]], "relaxed_in": "r²SCAN", "starting_structure": "a calculated one from the Alexandria database", "slab": {"atoms": 24, "thickness_A": 10.5, "surface_cell": {"a": 4.27, "b": 7.39, "gamma": 90.0}}}, "ground_state": {"method": "r²SCAN", "program": "dft", "energy_above_hull_meV_per_atom": 0, "magnetic_order": "antiferromagnetic"}, "notes_on_the_results": {"notes": ["Another cut of this face gives 2.24 J/m², as the mean of its two sides.", "The remaining notes are on the crystal's structure and ground state.", "The crystal's relaxation moved far from the starting structure.", "The crystal's relaxation began in space group I-4m2 with 4 atoms in the primitive cell, and ended within 0.03 Å of the higher symmetry of space group F-43m."]}, "run_times": {"this_property": ["The learned potential PET-OMat, first guess at the structure, which DFT may not use (8 atoms): 16 s on 4 vCPUs (Intel Xeon).", "The learned potential PET-OMat, screening and relaxations of candidate slabs, 3 runs (at most 96 atoms): from 22 s (1 face) to 99 s (8 faces) on 16 vCPUs (AMD EPYC), summing to 3.0 min.", "r²SCAN relaxation in a fixed cell, 6 runs (spin-polarised, cell with vacuum): from 75 s (16 atoms, 81 k-points, 5 steps) to 3.8 min (24 atoms, 45 k-points, 5 steps) on 16 vCPUs (Intel Xeon), summing to 14 min.", "r²SCAN single point, 10 runs (spin-polarised): from 41 s (8 atoms, 1,859 k-points) to 5.3 min (24 atoms, 104 k-points, cell with vacuum) on 16 vCPUs (Intel Xeon), summing to 24 min.", "Together these used 11 vCPU-hours.", "These runs were for 6 cuts of its faces together."]}}